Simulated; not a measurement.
{"formula": "Sr7Sn(BO3)6", "space_group": "R-3", "property": "Seebeck coefficient against doping and temperature", "of": {"carriers": "holes"}, "method": {"name": "Boltzmann equation at a constant relaxation time, on r²SCAN's bands with spin–orbit coupling", "program": "The DFT code and BoltzTraP2 26.3.1", "known_error": "In our only tests with gaps over 1 eV in r²SCAN, on three oxides and TiCoSb, whose gaps reach 2.2 eV, it fell short of all 14 measured coefficients, typically by a third."}, "notes": ["BoltzTraP2 interpolated the bands from 69 k-points that symmetry leaves distinct, and misses further points near the edges by about 3 meV.", "Each mass is that of one parabolic band with as many holes and the same conductivity or Seebeck coefficient.", "The values without an axis are for grains of all orientations side by side.", "While one sign of carrier conducts, the coefficient depends on how the relaxation time changes with energy, and not on its length. The second set of values has scattering in proportion to the density of states, which in doped crystals missed measurements by more, nearly always falling short, and sometimes had the wrong sign.", "Doping only moves the Fermi level in the static crystal's bands, which is crude at 10²¹ per cm³. Phonon drag and polarons are left out, and whether the crystal can be so doped or so heated isn't calculated.", "The remaining notes are on the crystal's structure and ground state.", "The gap in r²SCAN is typically 20 to 30% too narrow, by our tests."], "caution": "Some of these results are doubtful; see the notes after them.", "values": {"net_doping_per_cm3": [1e+18, 1e+19, 1e+20, 1e+21], "seebeck_coefficient_microvolt_per_K": {"300 K": [783, 584, 386, 189], "600 K": [845, 647, 448, 251], "900 K": [873, 675, 476, 278]}, "seebeck_coefficient_with_scattering_by_density_of_states_microvolt_per_K": {"300 K": [787, 588, 391, 200], "600 K": [854, 656, 458, 260], "900 K": [885, 686, 488, 290]}, "seebeck_coefficient_by_axis_microvolt_per_K": {"a": {"300 K": [784, 586, 387, 190], "600 K": [845, 647, 448, 251], "900 K": [873, 674, 476, 277]}, "c": {"300 K": [779, 581, 382, 186], "600 K": [844, 646, 448, 250], "900 K": [874, 675, 477, 279]}}, "conductivity_over_relaxation_time_1e18_per_ohm_m_s": {"300 K": [0.0015, 0.015, 0.14, 1.3], "600 K": [0.00096, 0.0096, 0.096, 0.91], "900 K": [0.00076, 0.0076, 0.076, 0.73]}, "conductivity_over_relaxation_time_by_axis_1e18_per_ohm_m_s": {"a": {"300 K": [0.0017, 0.017, 0.17, 1.5], "600 K": [0.0011, 0.011, 0.11, 1.1], "900 K": [0.0009, 0.0089, 0.089, 0.86]}, "c": {"300 K": [0.00097, 0.0097, 0.095, 0.83], "600 K": [0.00062, 0.0062, 0.062, 0.59], "900 K": [0.0005, 0.005, 0.049, 0.48]}}, "fermi_level_below_the_valence_band_top_eV": {"300 K": [-0.2, -0.14, -0.08, -0.01], "600 K": [-0.43, -0.31, -0.19, -0.07], "900 K": [-0.68, -0.5, -0.32, -0.14]}, "conductivity_mass_in_electron_masses": {"300 K": [19, 19, 20, 22], "600 K": [29, 29, 30, 31], "900 K": [37, 37, 37, 38]}, "seebeck_mass_in_electron_masses": {"300 K": [9.4, 9.4, 9.3, 8.7], "600 K": [7.6, 7.6, 7.6, 7.4], "900 K": [6.3, 6.3, 6.3, 6.1]}, "highest_power_factor_over_relaxation_time_1e10_W_per_m_K2_s": {"300 K": 4.6, "600 K": 5.7, "900 K": 5.7}, "doping_at_that_power_factor_per_cm3": {"300 K": 1e+21, "600 K": 1e+21, "900 K": 1e+21}, "seebeck_coefficient_at_that_power_factor_microvolt_per_K": {"300 K": 192, "600 K": 251, "900 K": 278}, "gap_of_these_bands_eV": 4.57}, "structure": {"cell": {"a": 12.474, "c": 9.245}, "sites": [["Sr", "3a", 0, 0, 0], ["Sr", "18f", 0.0349, 0.4643, 0.3068], ["Sn", "3b", 0, 0, 0.5], ["B", "18f", 0.0561, 0.1953, 0.2453], ["O", "18f", 0.0047, 0.2609, 0.191], ["O", "18f", 0.0294, 0.1559, 0.3903], ["O", "18f", 0.0363, 0.8644, 0.1684]], "relaxed_in": "r²SCAN", "starting_structure": "a calculated one from the Materials Cloud three-dimensional crystals database, as copied in the data set Massive Atomic Diversity"}, "ground_state": {"method": "r²SCAN", "program": "dft", "energy_above_hull_meV_per_atom": 0, "magnetic_order": "none"}, "notes_on_the_results": {"notes": ["The holes are so heavy that they may hop rather than move in bands, which the calculation assumes.", "The bands have a gap of 4.57 eV, against a gap of 4.57 eV without spin–orbit coupling.", "Within 0.3 eV of their top, the valence bands have maxima at the zone-boundary point k = (0.5, 0, 0.5) (3 valleys), at the zone-boundary point k = (0, 1, 0.5) (one valley, 0.05 eV lower), at the zone-boundary point k = (0.5, 0.5, 0) (one valley, 0.12 eV lower), at the zone-boundary point k = (0, 1, 0.5) (one valley, 0.14 eV lower) and further off at other points. Here k is in the reciprocal axes of the conventional cell. Valleys with a barrier of under 15 meV between them count as one.", "The highest power factor is sought among the dopings of 10¹⁷ to 10²¹ per cm³ that give the coefficient the carriers' own sign, and leave the Fermi level within 0.5 eV of the gap. At 600 and 900 K it is still rising at one of those limits."]}, "run_times": {"this_property": ["r²SCAN+SOC single point with band energies, 3 runs (32 atoms, 3×3×3 k-mesh): from 12 s (bands at 3 k-points) to 74 s (bands at 83 k-points) on 16 vCPUs (AMD EPYC), summing to 1.9 min.", "BoltzTraP2, band interpolation and Boltzmann transport (32 atoms, 19 bands, 69 irreducible k-points): 5 s on 4 vCPUs (AMD EPYC).", "BoltzTraP2, band interpolation and search for valleys (32 atoms, 19 bands, 69 irreducible k-points): 2 s on 4 vCPUs (AMD EPYC).", "Together these used 30 vCPU-minutes."]}}